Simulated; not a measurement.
{"reaction": "BeBr2 → BeBr + Br", "what": "Loss of Br from beryllium dibromide as a radical, in the gas", "about": "Each species is calculated as one uncharged molecule in vacuum, in its lowest form found, whatever its form in a real solid, liquid or vapour. Molecules are chosen to fill series, and some have never been made.", "series": ["Loss of Br from MBr2 as a radical, in the gas", "Loss of X from BeX2 as a radical, in the gas"], "method": {"program": "The DFT code, in Gaussian basis sets, with all electrons and scalar relativity (X2C).", "structures": "Shapes, conformers and spins were searched with the learned potential OrbMol-v2. The lowest few of each spin were then relaxed in PBE0-D3(BJ), which also gave the harmonic vibrations. That used x2c-TZVPPall on C and H, and the energies' basis on other atoms.", "energies": "Single points on those structures, each with a search for lower electronic states, in x2c-TZVPPall (quadruple zeta from K on) with added diffuse functions, and with no counterpoise correction. Open shells are unrestricted, and so is a singlet where that lowers it. Each species has the spin that is lowest in ωB97M-V, which is the main method. ωB97M(2) is a double hybrid.", "CCSD(T)": "On restricted Hartree–Fock orbitals, in x2c-TZVPPall, plus MP2's change on going to x2c-QZVPPall with added diffuse functions. Hf to Hg instead have cc-pwCVTZ-PP and cc-pwCVQZ-PP, with core potentials. The valence is correlated, with any shells just under it, and the rest is frozen. It isn't extrapolated to a complete basis.", "thermal_terms": "An ideal gas at 1 bar, of rigid rotors with PBE0-D3(BJ)'s unscaled harmonic vibrations. The entropy of modes under about 100 cm⁻¹ is damped by Grimme's formula. Only one conformer counts, so entropies and free energies of floppy molecules are rough. All the methods share these terms, and the spin–orbit shift.", "charges_and_bond_orders": "Intrinsic charges and spin populations come from the DFT code's own form of intrinsic atomic orbitals, and bond orders are Wiberg–Mayer indices in similar orbitals.", "spin_orbit_coupling": "Only degenerate radicals' first-order lowering is counted, from their PBE0 orbitals, or for a free atom from the DFT code's built-in PBE atom."}, "check_against_measurements": "This reaction counts as unchecked, as the check had too few cases like it. On 36 measured main-group bond enthalpies (nearly all to H, halogens or alkyls, and none of them to Ga or In), ωB97M-V is off by a mean of 10 kJ/mol (3.1%), and passes the marks that were set beforehand.", "check_of_the_search": "Of 139 random reactions that were searched again, with 2.5 times the effort and other random starts, 0 of 263 species and 2 of 32 saddles came out over 4 kJ/mol lower. The largest fall in a barrier was 41 kJ/mol (13%). The reaction enthalpies moved by a mean of 0.1 kJ/mol (0.04%). That leaves out 1 whose repeat hadn't ended.", "products_less_reactants": {"enthalpy_at_298_K_kJ_per_mol": {"ωB97M-V": 471.0, "PBE0-D3(BJ)": 458.1, "r²SCAN-D4": 459.3, "ωB97M(2)": 463.0, "CCSD(T)": 468.2}, "agreement": "The 5 values agree on its sign. They span 13 kJ/mol, or 3% of ωB97M-V's.", "its_parts_kJ_per_mol": {"ωB97M-V electronic energy": 489.9, "spin–orbit shift": -15.4, "PBE0-D3(BJ) zero-point energy": -5.7, "heating to 298 K": 2.2}, "PBE0-D3(BJ)_entropy_at_298_K_J_per_mol_K": 130, "ωB97M-V_Gibbs_energy_at_1_bar_kJ_per_mol": {"298 K": 432, "500 K": 406, "700 K": 380}, "D3(BJ)_dispersion's_part_of_PBE0's_value_kJ_per_mol": 3.3}, "the_broken_bond_in_PBE0-D3(BJ)": {"ligand": "Br", "distances_Å": {"Be–Br": 1.945}, "bond_order": 0.58, "relaxed_force_constant_N_per_m": 261, "ligand's_intrinsic_charge_e": -0.73, "ligand's_Bader_charge_e": -0.84, "electronic_energy_to_part_the_unrelaxed_fragments_kJ_per_mol": 476, "their_relaxation_afterwards_kJ_per_mol": {"the rest": 0, "the ligand": 0}}, "ceilings_on_the_rate": {"method": "A rough ceiling, as no path was searched: the equilibrium constant, times the rate at which the two products would rejoin if every collision of hard spheres 5 Å across did so, and at most kT/h. A barrier to rejoining, a change of spin or the need to line up makes the real rate lower, perhaps by powers of ten. It's the forward rate alone, in the high-pressure limit, so a small molecule at a reactor's pressure can be far slower, and a surface far faster. The rates aren't checked against measurements, and an error of 10 kJ/mol changes one 8-fold at 300 °C. The methods share their entropies, whose error can be tenfold too, and isn't in the spread.", "200 °C": {"log10_of_the_rate_per_s": {"ωB97M-V": -35.4, "PBE0-D3(BJ)": -34.0, "r²SCAN-D4": -34.2, "ωB97M(2)": -34.6, "CCSD(T)": -35.1}, "spread_across_methods_in_powers_of_ten": 1.4, "in_ωB97M-V": {"set_by": "the products' parting", "ΔH_kJ_per_mol": 471, "log10_of_the_prefactor_of_exp(−ΔH/RT)_per_s": 16.5}}, "300 °C": {"log10_of_the_rate_per_s": {"ωB97M-V": -26.4, "PBE0-D3(BJ)": -25.2, "r²SCAN-D4": -25.3, "ωB97M(2)": -25.7, "CCSD(T)": -26.2}, "spread_across_methods_in_powers_of_ten": 1.2, "in_ωB97M-V": {"set_by": "the products' parting", "ΔH_kJ_per_mol": 471, "log10_of_the_prefactor_of_exp(−ΔH/RT)_per_s": 16.5}}, "400 °C": {"log10_of_the_rate_per_s": {"ωB97M-V": -20.1, "PBE0-D3(BJ)": -19.1, "r²SCAN-D4": -19.2, "ωB97M(2)": -19.5, "CCSD(T)": -19.9}, "spread_across_methods_in_powers_of_ten": 1.0, "in_ωB97M-V": {"set_by": "the products' parting", "ΔH_kJ_per_mol": 470, "log10_of_the_prefactor_of_exp(−ΔH/RT)_per_s": 16.4}}}, "species": [{"species": "BeBr2", "name": "beryllium dibromide", "formula": "BeBr2", "spin": "singlet", "starts_relaxed": {"by the learned potential": 8, "by DFT, until clearly higher": 3}, "in_PBE0-D3(BJ)": {"bonds_to_the_centre": [{"ligand": "Br", "count": 2, "distances_Å": {"Be–Br": 1.945}, "bond_order": 0.58, "relaxed_force_constant_N_per_m": 261, "ligand's_intrinsic_charge_e": -0.73}], "angles_degrees": {"Br–Be–Br": [180]}, "centre's_charge_e": {"intrinsic": 1.45, "Bader": 1.68}, "dipole_moment_D": 0.0, "highest_filled_level_eV": -8.83, "orbital_gap_eV": 8.04, "zero_point_energy_kJ_per_mol": 9.9, "entropy_at_298_K_J_per_mol_K": 275, "strongest_harmonic_infrared_bands_[cm⁻¹,km/mol]": [[204, 47], [1006, 391]], "atoms_Å": "Be 0.000 0.000 0.000; Br 1.802 -0.207 0.704; Br -1.802 0.207 -0.703"}}, {"species": "BeBr", "name": "beryllium monobromide", "formula": "BeBr", "spin": "doublet", "⟨S²⟩_in_ωB97M-V": 0.751, "starts_relaxed": {"by the learned potential": 8, "by DFT, until clearly higher": 1}, "in_PBE0-D3(BJ)": {"bonds_to_the_centre": [{"ligand": "Br", "count": 1, "distances_Å": {"Be–Br": 1.964}, "bond_order": 0.54, "relaxed_force_constant_N_per_m": 235, "ligand's_intrinsic_charge_e": -0.85}], "centre's_charge_e": {"intrinsic": 0.85, "Bader": 0.88}, "centre's_intrinsic_spin_population": 0.85, "dipole_moment_D": 0.78, "highest_filled_level_eV": -6.29, "orbital_gap_eV": 4.05, "zero_point_energy_kJ_per_mol": 4.2, "entropy_at_298_K_J_per_mol_K": 230, "strongest_harmonic_infrared_bands_[cm⁻¹,km/mol]": [[701, 108]], "atoms_Å": "Be 0.000 0.000 0.000; Br -0.005 0.664 1.848"}}, {"species": "Br", "name": "bromine atom", "formula": "Br", "smiles": "[Br]", "spin": "doublet", "⟨S²⟩_in_ωB97M-V": 0.752}], "run_times": ["search over shapes, conformers and spins, with the learned potential OrbMol-v2, 2 runs (2 to 3 atoms): 7 to 10 s each on 4 vCPUs (Intel Xeon).", "PBE0-D3(BJ) relaxations and vibrations, in the DFT code, 3 runs (1 to 3 atoms): 7 to 80 s each on 4 vCPUs (AMD EPYC, Intel Xeon).", "single points in four functionals, with PBE0's charges and bond orders, in the DFT code, 3 runs (1 to 3 atoms): 12 to 38 s each on 4 vCPUs (AMD EPYC, Intel Xeon).", "CCSD(T) in a triple-zeta basis, and MP2 in a quadruple-zeta one, in the DFT code (3 atoms): 11 s on 8 vCPUs (AMD EPYC).", "CCSD(T) in a triple-zeta basis, and MP2 in a quadruple-zeta one, in the DFT code, 2 runs (1 to 2 atoms): 4 to 9 s each on 4 vCPUs (AMD EPYC).", "PBE0-D3(BJ) single points of the two unrelaxed fragments, in the DFT code (2 atoms): 7 s on 4 vCPUs (AMD EPYC)."]}